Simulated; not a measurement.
{"material": "Fm-3m HoAs(100) on Pm-3m LaPd₃(100)", "family": "joints between two conductors", "design": {"substrate": "LaPd3", "film": "HoAs", "fit": 1}, "method": "One abrupt interface between two stoichiometric slabs in vacuum, at 0 K, with the film strained to the substrate. Indices are on the axes of each space group's standard setting. Each crystal was relaxed beforehand in r²SCAN+rVV10 in VASP. The learned potential PET-MAD ranked its faces and endings, and with D3 chose the arrangement, and but for magnetic metals and some other magnets set the film's thinning and inner displacements and each slab's far face, which DFT holds as they are. r²SCAN+rVV10 in our DFT code (PAW, 480 eV, dipole correction) relaxed up to 6 Å on each side of the interface, and the same atoms of each slab alone, for up to three pairs of endings. The values are those of the pair with the highest work of separation less the cost of its two cuts, which is the potential's less what the bare slabs gain in DFT.", "check_against_measurements": {"summary": "The works were compared with published values for 30 pairs. The 6 pairs of solid elements, whose values rest on estimated surface energies, were 0.27 J/m² off (root mean square), but the 24 of a metal on a carbide, nitride or boride, mostly measured as liquid drops and then raised by 28% (the median by which the solid metals' calculated surface energies exceed their liquids' measured surface tensions), were 1.3 J/m² too high on average, and their differences hardly beat predicting none (1.15 against 1.26 J/m²). The work functions of 41 faces, nearly all of elements, were 0.31 eV off, and 0.11 eV too low on average. Works between other compounds, and the distance, are unchecked. About a fifth of the library was added after this comparison: most of its magnets, ordered alloys and semimetals, every crystal of over 24 atoms, and those with Pr, Nd or a noble gas.", "properties": {"work of separation": {"bar": "missed, with an error in a change of 1.18 J/m², against a bar of 0.45 and 1.44 for predicting no change", "least_change_taken_as_resolved": "1.45 J/m²"}, "contact potential": {"bar": "missed, with an error in a change of 0.41 eV, against a bar of 0.30 and 0.82 for predicting no change", "least_change_taken_as_resolved": "0.45 eV"}}}, "known_limit": "Where our DFT code holds a lanthanide's 4f shell in the core, it uses pslibrary's PAW files with an added f projector. That projector was set by agreement with VASP, so a repeat in VASP isn't wholly independent.", "warnings": ["The 4f electrons of Ho are held in the core, as for a trivalent atom, by pslibrary's PAW files with an added f projector that was set by agreement with VASP.", "Nothing tests how far the two crystals would react in time, or whether this interface could be grown. Other faces, endings or oxygen contents can give very different values."], "caution": "Some of these results are doubtful; see the notes after them.", "substrate": {"formula": "LaPd3", "space_group": "Pm-3m", "lattice_lengths_A": [4.184, 4.184, 4.184], "face": "(100)", "cells_in_the_ending": 1, "outer_planes_before_relaxing": "Pd₂, LaPd at 2.1 Å", "on_the_relaxed_bare_face": "each element's outermost atom lies at a depth of 0.0 Å for Pd and 1.9 Å for La", "bare_work_function_eV": 4.8}, "film": {"formula": "HoAs", "space_group": "Fm-3m", "lattice_lengths_A": [5.763, 5.763, 5.763], "face": "(100)", "cells_in_the_ending": 1, "outer_planes_before_relaxing": "HoAs, HoAs at 2.9 Å", "on_the_relaxed_bare_face": "each element's outermost atom lies at a depth of 0.0 Å for As and 0.2 Å for Ho", "note": "The lattice lengths are the unstrained crystal's, and the bare levels the strained film's.", "bare_work_function_eV": 4.09}, "fit": "1 cell of HoAs(100) on 1 of LaPd₃(100), with [01-1] along [010], in 17.5 Å² and 20 atoms; the film is strained by +2.7% and +2.7% in the plane and −0.5% along its normal", "values": {"work_of_separation_J_per_m2": 2.69, "shortest_distance_across_A": 2.77, "contact_potential_eV": -0.71}, "standard_errors": {}, "definitions": {"work_of_separation_J_per_m2": "The energy to part the interface into two relaxed slabs, with the film still strained.", "shortest_distance_across_A": "The shortest distance between an atom of the substrate and one of the film.", "contact_potential_eV": "The film's work function less the substrate's, on the bare faces that join."}, "search": ["the learned potential PET-MAD, with D3's dispersion, relaxed 32 placings of 2 pairs of endings, and has a work of separation of 2.66 J/m² for this one", "LaPd₃ ends, before relaxing and in one cell of its face, in Pd₂, LaPd at 2.1 Å", "HoAs ends, before relaxing and in one cell of its face, in HoAs, HoAs at 2.9 Å", "the potential has no spin, and was given Y in place of Ho"], "other_endings": ["in the same DFT with LaPd₃ ending in LaPd, Pd₂ at 2.1 Å, which ranks 1.01 J/m² behind: contact potential +1.04 eV and work of separation 1.65 J/m², with a bare work function of 3.04 eV for LaPd₃ and As–La nearest across (its joined cell's furthest atom, of Pd, moved 0.22 Å)"], "bonding": "shortest distance across 2.77 Å (As–Pd, the film's atom first); contacts within 1.17 times their covalent radii and 0.7 Å of both atoms' shortest: As–Pd 22.9 per nm² at 2.77 Å, Ho–Pd 22.9 per nm² at 2.92 Å", "structure": {"cell_A": [[4.184, 0.0, 0.0], [0.0, 4.184, 0.0], [0.0, 0.0, 34.56]], "symbols": "La Pd Pd Pd La Pd Pd Pd La Pd Pd Pd Ho As Ho As Ho As Ho As", "substrate_atoms": 12, "positions_from_the_learned_potential_A": [[0.0, 0.0, 6.61], [2.09, 2.09, 7.0], [0.0, 2.09, 8.82], [2.09, 4.18, 8.82], [4.18, 4.18, 10.95], [2.09, 2.09, 10.93], [4.18, 2.09, 13.02], [2.09, 0.0, 13.02], [0.0, 4.18, 15.12], [2.09, 2.09, 15.07], [0.0, 2.08, 17.23], [2.09, 4.18, 17.23], [0.0, 4.18, 27.81], [2.1, 2.08, 27.95], [2.1, 2.08, 25.03], [0.0, 4.17, 25.0], [0.01, 4.18, 22.11], [2.09, 2.09, 22.17], [2.09, 2.08, 19.34], [4.18, 4.18, 19.09]], "relaxed_positions_A": [[0.0, 0.0, 6.61], [2.09, 2.09, 7.0], [0.0, 2.09, 8.82], [2.09, 4.18, 8.82], [4.18, 4.18, 10.95], [2.09, 2.09, 10.93], [4.18, 2.09, 13.01], [2.09, -0.0, 13.01], [-0.0, 4.18, 15.13], [2.09, 2.09, 15.08], [-0.0, 2.09, 17.23], [2.09, 4.18, 17.23], [-0.0, 4.18, 27.69], [2.09, 2.09, 27.83], [2.09, 2.09, 24.91], [-0.0, 4.18, 24.88], [0.0, 4.18, 22.02], [2.09, 2.09, 22.07], [2.09, 2.09, 19.26], [4.18, 4.18, 19.05]], "largest_force_eV_per_A": 0.023}, "notes_on_the_results": {"warnings": ["HoAs has few states at its Fermi level, which its faces, strain or doping can therefore move, and it's calculated without spin–orbit coupling."]}, "run_times": ["structure search with the learned potential PET-MAD and D3 (20 atoms): 84 s on 16 vCPUs (AMD EPYC).", "r²SCAN+rVV10 relaxation of a slab in our DFT code, 5 runs (8 to 20 atoms): 35 to 68 s each on 16 vCPUs (AMD EPYC, Intel Xeon).", "r²SCAN+rVV10 single point of a slab in our DFT code, 5 runs (8 to 20 atoms): 25 to 162 s each on 16 vCPUs (Intel Xeon)."]}